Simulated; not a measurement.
{"formula": "W2NiIr", "space_group": "Pmm2", "property": "plasma frequency and Fermi velocity", "method": {"name": "r²SCAN", "program": "The DFT code and BoltzTraP2 26.3.1", "known_error": "In our tests on 28 metals, its plasma frequencies missed the measured ones by 13% in the median and were mostly too high, most of all in the magnets Fe and FeSn, at 1.7 and 2.6 times the measured."}, "notes": ["BoltzTraP2 interpolated the bands from 564 irreducible k-points. The sums over the Fermi surface are at 300 K, without spin–orbit coupling. The plasma frequency is Drude's, unscreened. All electrons are taken to have one mean free path λ, which isn't calculated. Correlations that make electrons heavier are left out."], "structure": {"cell": {"a": 2.726, "b": 4.348, "c": 4.755}, "sites": [["W", "1a", 0, 0, 0], ["W", "1b", 0, 0.5, 0.3462], ["Ni", "1c", 0.5, 0, 0.4918], ["Ir", "1d", 0.5, 0.5, 0.8279]], "relaxed_in": "r²SCAN", "starting_structure": "a calculated one from the Alexandria database"}, "values": {"plasma_frequency_eV": 5.32, "rms_fermi_velocity_1e5_m_per_s": 5.01, "resistivity_times_mean_free_path_1e-16_ohm_m2": 9.13, "lowest_plasma_frequency_eV": 4.09, "highest_plasma_frequency_eV": 6.59, "resistivity_times_mean_free_path_along_best_axis_1e-16_ohm_m2": 6.39, "resistivity_times_mean_free_path_along_worst_axis_1e-16_ohm_m2": 13.2}, "ground_state": {"method": "r²SCAN", "program": "dft", "energy_above_hull_meV_per_atom": 80, "magnetic_order": "none"}, "notes_on_the_results": {"notes": ["The plasma frequency is 6.59 eV along a, 4.98 along b and 4.09 along c, with a root mean square of 5.32. On their own k-mesh, these sums have 0.61 states per eV and atom at the Fermi level.", "The resistivity times λ is 6.39 × 10⁻¹⁶ Ω m² along a, 10.4 along b and 13.2 along c, with a harmonic mean of 9.13."]}, "run_times": {"this_property": ["r²SCAN single point with band energies, 3 runs (4 atoms, 770 k-points): from 16 s (bands at 224 k-points) to 20 s (bands at 564 k-points) on 4 vCPUs (AMD EPYC), summing to 53 s.", "BoltzTraP2, band interpolation and Boltzmann transport, 2 runs (4 atoms, 6 bands): 9 s (224 irreducible k-points) and 11 s (564 irreducible k-points) on 4 vCPUs (AMD EPYC).", "Together these used 4.9 vCPU-minutes."]}}